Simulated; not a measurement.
{"material": "amorphous SiO₂/largely crystalline HfO₂ with an oxide layer of 75% Sn and 25% Tm", "family": "dipole layers between amorphous silica and largely crystalline hafnia", "design": {"dopant": "Sn", "codopant": "Tm", "share": 25}, "added_cations_1e14_per_cm2": {"Sn": 5.44, "Tm": 1.81}, "method": "Learned potentials made this structure. NEP89 quenched the two films, and PET-MAD relaxed them, and then, with every mass set to 25 u, melted the middle of the stack at 5000 K, held it at 3200 K for 4.5 ps, cooled it to 1400 K in 9 ps and then to 100 K, and relaxed it. r²SCAN in our DFT code at 500 eV (PAW, Γ point, dipole correction) then relaxed it for up to 12 steps, towards 0.12 eV/Å. Atoms tagged 0 stayed where the potentials put them, and those tagged 2 moved as one body. The undoped stacks' and crystalline oxides' values were calculated beforehand in our DFT code, with the same PAW files. A threshold shift is the vacuum step of a blank, which is the same stack with a layer of HfO₂, less this stack's. The learned potential is poor for open 4f shells, so it melted Lu in place of Tm, and only the DFT relaxation tells the two apart. There Tm is trivalent, with its 4f electrons held in the core, so their levels are left out of the gap.", "check_against_measurements": "This method missed its check: for six elements, differences between mean shifts were 0.32 V off, where 0.25 was allowed and predicting no change gives 0.44. That supports a large change's direction, and not its size. The other quantities are unchecked. No measured shift was compared for Sn. No measured shift was compared for Tm.", "limits": "There is no silicon channel, gate metal or fixed charge, and the layer was put at the interface by hand. The potentials have no explicit long-range electrostatics. PET-MAD's energies favour large dipoles more than r²SCAN's do, so it probably exaggerates differences between layers. The slab's free faces can set its gap. The melt's height is fixed by an assumed volume for each oxide, which the added thickness mostly repeats.", "note": "This is one small glass. Its step scatters from glass to glass by 0.6 to 1.2 V, depending on the layer, so only the mean of many is a prediction. A state's shares are as our DFT code divides it among the atoms, and another division would give other shares.", "caution": "Some of these results are doubtful; see the notes after them.", "zero_of_the_shifts": "The blank only adds HfO₂ to HfO₂, which should shift nothing, yet its vacuum step lies 0.26 ± 0.05 V from that of the stack with no layer, for an unknown cause. So the zero of these shifts is unsure by about that much, and those from the blank were mostly more negative than the measured ones. This layer's mean shift is negative from the blank and positive from the stack with no layer, so the calculation doesn't show which way it moves a threshold.", "threshold_shift_of_all_cells_V": {"mean": -0.07, "standard_error": 0.075, "cells": 117, "mean_from_the_stack_with_no_layer": 0.19}, "r2SCAN": {"vacuum_step_hafnia_less_silica_eV": -1.235, "slab_gap_eV": 1.736, "highest_filled_state_shares": {"O": 0.94, "Si": 0.0, "Hf": 0.04, "Tm": 0.01, "Sn": 0.02}, "lowest_empty_state_shares": {"O": 0.55, "Si": 0.03, "Hf": 0.02, "Tm": 0.0, "Sn": 0.4}, "threshold_shift_V": -0.671, "largest_force_left_eV_per_angstrom": 1.184, "dopants": {"Sn": {"effective_coordination_number": 4.75, "oxygen_bond_angstrom": 2.036, "share_of_its_oxygens_on_Si": 0.42, "share_of_its_oxygens_on_Hf": 0.54}, "Tm": {"effective_coordination_number": 6.07, "oxygen_bond_angstrom": 2.23, "share_of_its_oxygens_on_Si": 0.27, "share_of_its_oxygens_on_Hf": 0.73}}, "Si_O_Si_bridges": 42, "oxygens_on_one_Si": 13, "O_O_bonds": 0}, "structure_from_the_learned_potentials": {"cell_angstrom": [10.5, 10.5, 30.0], "elements": "O O O O O Si O Si O O O O Si O Si O Si O Si O O O O Si O Si Si Si O Si O O O Si O Si Si O Si Si O O Si O O Si O Si O O O O O O O Si Si O O O O Si O O O O O O Si O O Si O Hf O O O O Hf Hf O O Hf O O Hf O O Hf O Hf O O O O O Hf O Hf O O O O O O O Hf O O O Hf Hf Hf O O Hf O Hf Hf O O O Hf Hf Hf O O O O O O Hf Hf Hf O O Hf O O O O O O Hf O O O O O Tm O O O Sn O Sn Sn Sn Tm O Sn Sn O O O O O", "tags": "00010111010101100110000000010110111000000010110111001100010111111011110112222121121122112121222212112222122121122112121222111122211211121111121211111111111111111111111", "positions_angstrom": [[1.98, 3.914, 8.255], [7.871, 2.614, 8.373], [5.545, 5.747, 6.877], [4.902, 8.117, 10.725], [4.013, 0.08, 6.297], [1.118, 1.865, 12.385], [5.784, 5.226, 10.991], [2.158, 5.568, 11.168], [9.98, 6.447, 5.495], [7.141, 7.994, 15.006], [4.756, 4.007, 8.644], [3.277, 8.611, 12.987], [0.583, 4.335, 8.984], [7.002, 9.569, 10.218], [3.424, 8.387, 11.381], [0.914, 9.46, 9.234], [7.845, 2.907, 6.758], [10.302, 2.816, 12.648], [1.945, 0.12, 9.848], [8.814, 4.104, 6.237], [8.344, 1.584, 5.922], [6.611, 7.559, 8.554], [1.002, 4.284, 5.841], [5.262, 9.753, 6.913], [1.362, 9.98, 6.721], [8.335, 0.04, 6.445], [10.143, 5.045, 6.336], [7.935, 10.36, 11.265], [5.351, 8.254, 6.289], [4.371, 0.552, 16.406], [8.529, 9.268, 12.314], [2.798, 0.661, 8.548], [6.314, 6.497, 13.264], [6.023, 6.669, 15.075], [2.469, 2.704, 12.759], [9.176, 7.733, 6.134], [5.084, 4.227, 7.075], [10.095, 8.07, 7.43], [2.203, 3.553, 6.667], [0.196, 9.522, 7.786], [6.27, 3.27, 6.507], [4.989, 9.603, 8.5], [2.927, 4.117, 13.454], [9.394, 0.018, 7.7], [8.936, 0.781, 10.298], [4.804, 4.14, 10.236], [2.123, 1.965, 6.362], [5.869, 5.093, 12.626], [7.072, 1.048, 12.061], [5.391, 2.733, 10.872], [6.756, 10.362, 6.784], [8.835, 9.25, 5.516], [6.681, 5.235, 15.335], [8.88, 9.915, 16.775], [10.26, 2.956, 9.157], [2.582, 0.539, 6.949], [6.294, 7.138, 7.007], [2.949, 9.796, 10.776], [7.734, 7.048, 6.326], [4.5, 4.453, 13.172], [8.104, 3.14, 10.788], [6.828, 2.586, 11.617], [6.933, 3.738, 12.854], [2.5, 7.128, 10.925], [1.309, 1.284, 10.826], [10.331, 5.324, 7.938], [3.312, 4.56, 10.635], [0.825, 5.13, 10.361], [8.861, 2.287, 9.625], [2.014, 5.282, 12.75], [3.7, 4.014, 6.259], [5.861, 8.676, 9.526], [3.613, 0.587, 14.973], [1.869, 7.376, 22.977], [5.366, 0.693, 24.505], [0.118, 1.006, 22.679], [5.365, 3.5, 24.443], [8.802, 4.907, 20.62], [8.869, 2.126, 22.972], [3.7, 7.884, 16.58], [5.785, 7.17, 16.9], [1.866, 0.693, 24.5], [3.607, 3.898, 20.481], [0.201, 0.148, 18.739], [5.37, 8.753, 24.451], [5.37, 7.377, 22.982], [4.404, 6.989, 14.968], [1.857, 7.7, 20.778], [3.619, 10.042, 24.076], [0.538, 8.077, 18.525], [0.12, 10.044, 24.075], [5.478, 4.896, 20.471], [3.618, 1.007, 22.685], [8.869, 5.94, 24.502], [5.364, 5.939, 24.505], [7.122, 8.785, 22.5], [1.832, 1.567, 18.831], [0.118, 6.259, 22.683], [8.907, 1.114, 19.1], [5.347, 7.588, 20.841], [1.867, 5.94, 24.498], [3.618, 6.26, 22.682], [1.865, 3.5, 24.438], [7.118, 6.261, 22.69], [1.771, 4.965, 20.658], [3.612, 3.53, 22.488], [0.116, 4.789, 24.067], [5.283, 10.147, 20.396], [0.118, 8.78, 22.497], [7.248, 5.127, 18.585], [0.062, 3.856, 20.378], [3.614, 4.79, 24.069], [5.367, 2.125, 22.976], [8.785, 2.307, 20.838], [2.391, 6.32, 17.025], [7.12, 10.043, 24.081], [5.546, 2.387, 20.876], [1.867, 2.125, 22.969], [7.088, 9.081, 20.412], [1.872, 8.751, 24.446], [8.867, 3.501, 24.441], [0.113, 3.531, 22.484], [1.792, 6.426, 19.146], [5.443, 6.188, 18.869], [0.31, 9.239, 20.255], [2.139, 10.231, 20.263], [7.116, 3.534, 22.49], [7.118, 1.011, 22.691], [8.87, 8.752, 24.454], [0.069, 5.432, 18.854], [3.516, 5.385, 19.067], [7.116, 4.79, 24.074], [7.152, 3.711, 20.355], [3.702, 8.95, 20.416], [8.973, 7.654, 20.698], [8.873, 0.694, 24.502], [8.8, 6.396, 19.092], [1.743, 2.431, 20.764], [3.772, 7.885, 18.662], [3.374, 0.452, 17.717], [10.356, 2.566, 18.867], [3.627, 8.783, 22.495], [8.844, 7.282, 17.189], [8.87, 7.379, 22.982], [2.686, 4.092, 15.008], [5.015, 4.615, 17.335], [5.427, 1.757, 16.676], [8.545, 3.213, 15.364], [7.283, 2.478, 18.671], [6.837, 3.607, 16.666], [3.695, 2.52, 19.137], [5.161, 9.575, 16.518], [1.876, 3.054, 17.475], [3.118, 4.39, 16.882], [9.168, 5.868, 13.103], [8.602, 7.718, 13.618], [10.344, 8.544, 16.595], [2.309, 9.859, 14.16], [5.405, 1.284, 18.977], [7.019, 7.715, 18.955], [9.0, 3.988, 13.691], [7.19, 8.779, 17.063], [1.941, 8.91, 15.911], [1.01, 0.529, 13.329], [10.222, 8.266, 14.606], [7.146, 10.294, 18.647], [8.92, 10.161, 20.526]]}, "structure_after_r2SCAN": {"cell_angstrom": [10.5, 10.5, 30.0], "elements": "O O O O O Si O Si O O O O Si O Si O Si O Si O O O O Si O Si Si Si O Si O O O Si O Si Si O Si Si O O Si O O Si O Si O O O O O O O Si Si O O O O Si O O O O O O Si O O Si O Hf O O O O Hf Hf O O Hf O O Hf O O Hf O Hf O O O O O Hf O Hf O O O O O O O Hf O O O Hf Hf Hf O O Hf O Hf Hf O O O Hf Hf Hf O O O O O O Hf Hf Hf O O Hf O O O O O O Hf O O O O O Tm O O O Sn O Sn Sn Sn Tm O Sn Sn O O O O O", "tags": "00010111010101100110000000010110111000000010110111001100010111111011110112222121121122112121222212112222122121122112121222111122211211121111121211111111111111111111111", "positions_angstrom": [[1.98, 3.914, 8.255], [7.871, 2.614, 8.373], [5.545, 5.747, 6.877], [4.981, 8.164, 10.75], [4.013, 0.08, 6.297], [1.229, 1.927, 12.332], [5.911, 5.185, 10.875], [2.233, 5.555, 11.122], [9.98, 6.447, 5.495], [7.748, 7.882, 14.726], [4.756, 4.007, 8.644], [3.25, 8.48, 12.959], [0.583, 4.335, 8.984], [7.116, 9.55, 10.147], [3.476, 8.351, 11.352], [0.914, 9.46, 9.234], [7.845, 2.907, 6.758], [10.458, 2.933, 12.527], [1.959, 0.101, 9.848], [8.814, 4.104, 6.237], [8.344, 1.584, 5.922], [6.611, 7.559, 8.554], [1.002, 4.284, 5.841], [5.262, 9.753, 6.913], [1.362, 9.98, 6.721], [8.335, 0.04, 6.445], [10.143, 5.045, 6.336], [8.065, 10.34, 11.174], [5.351, 8.254, 6.289], [4.863, 0.294, 16.067], [8.849, 9.28, 12.115], [2.798, 0.661, 8.548], [6.766, 6.33, 13.101], [6.655, 6.504, 14.815], [2.63, 2.721, 12.598], [9.176, 7.733, 6.134], [5.084, 4.227, 7.075], [10.095, 8.07, 7.43], [2.203, 3.553, 6.667], [0.196, 9.522, 7.786], [6.27, 3.27, 6.507], [4.989, 9.603, 8.5], [3.08, 4.108, 13.314], [9.394, 0.018, 7.7], [9.022, 0.782, 10.221], [4.874, 4.1, 10.22], [2.123, 1.965, 6.362], [6.049, 5.034, 12.491], [7.17, 0.971, 12.002], [5.46, 2.695, 10.868], [6.756, 10.362, 6.784], [8.835, 9.25, 5.516], [7.459, 5.106, 15.058], [9.385, 9.92, 16.612], [10.26, 2.956, 9.157], [2.582, 0.539, 6.949], [6.294, 7.138, 7.007], [2.948, 9.761, 10.788], [7.734, 7.048, 6.326], [4.643, 4.494, 13.053], [8.142, 3.111, 10.769], [6.904, 2.519, 11.613], [7.046, 3.683, 12.824], [2.589, 7.098, 10.808], [1.349, 1.278, 10.797], [10.331, 5.324, 7.938], [3.389, 4.533, 10.634], [0.88, 5.126, 10.348], [8.881, 2.285, 9.598], [2.139, 5.307, 12.715], [3.7, 4.014, 6.259], [5.902, 8.693, 9.522], [3.873, 0.36, 14.782], [2.545, 7.021, 22.643], [6.042, 0.338, 24.17], [0.794, 0.652, 22.344], [6.042, 3.146, 24.108], [9.46, 4.585, 20.252], [9.546, 1.771, 22.638], [4.272, 7.708, 16.306], [6.487, 6.972, 16.597], [2.542, 0.339, 24.165], [4.278, 3.591, 20.164], [0.932, -0.349, 18.161], [6.046, 8.399, 24.116], [6.046, 7.022, 22.647], [5.005, 6.735, 14.794], [2.539, 7.336, 20.476], [4.296, 9.687, 23.742], [1.008, 7.61, 18.386], [0.796, 9.689, 23.74], [6.163, 4.554, 20.084], [4.294, 0.653, 22.35], [9.545, 5.586, 24.168], [6.04, 5.585, 24.17], [7.799, 8.43, 22.165], [2.525, 1.226, 18.519], [0.794, 5.905, 22.348], [9.54, 0.692, 18.543], [6.001, 7.258, 20.509], [2.543, 5.585, 24.163], [4.294, 5.906, 22.348], [2.541, 3.146, 24.103], [7.794, 5.906, 22.355], [2.406, 4.587, 20.333], [4.288, 3.175, 22.153], [0.792, 4.435, 23.732], [5.903, 9.817, 20.152], [0.794, 8.426, 22.162], [7.927, 4.79, 18.184], [0.692, 3.442, 20.03], [4.291, 4.435, 23.734], [6.043, 1.771, 22.641], [9.448, 1.973, 20.482], [2.972, 6.124, 16.79], [7.796, 9.688, 23.746], [6.234, 2.047, 20.537], [2.543, 1.77, 22.634], [7.68, 8.704, 20.101], [2.548, 8.397, 24.112], [9.543, 3.147, 24.106], [0.79, 3.176, 22.149], [2.386, 6.04, 18.861], [6.107, 5.888, 18.543], [0.945, 8.855, 20.014], [2.725, 9.87, 19.954], [7.793, 3.18, 22.155], [7.795, 0.656, 22.356], [9.546, 8.398, 24.12], [0.707, 4.991, 18.489], [4.163, 5.069, 18.742], [7.793, 4.436, 23.739], [7.84, 3.342, 20.016], [4.335, 8.623, 20.1], [9.648, 7.294, 20.418], [9.549, 0.34, 24.167], [9.5, 6.084, 18.755], [2.4, 2.064, 20.439], [4.519, 7.601, 18.342], [4.037, 0.102, 17.503], [11.023, 2.067, 18.542], [4.303, 8.429, 22.16], [9.51, 7.258, 16.859], [9.546, 7.025, 22.648], [2.876, 3.992, 14.87], [5.601, 4.474, 16.881], [5.909, 1.513, 16.344], [9.011, 3.008, 15.135], [7.926, 2.091, 18.299], [7.385, 3.32, 16.437], [4.356, 2.213, 18.836], [5.71, 9.356, 16.073], [2.541, 2.804, 17.277], [3.671, 4.211, 16.605], [9.692, 5.96, 13.044], [9.309, 7.863, 13.435], [10.985, 8.628, 16.557], [2.313, 9.764, 14.108], [6.016, 0.923, 18.67], [7.718, 7.32, 18.686], [9.196, 4.121, 13.642], [7.803, 8.565, 16.746], [2.44, 8.763, 15.921], [1.17, 0.638, 13.345], [10.879, 8.642, 14.4], [7.624, 9.886, 18.341], [9.586, 9.8, 20.018]]}, "notes_on_the_results": {"known_limit": "Where our DFT code holds a lanthanide's 4f shell in the core, it uses pslibrary's PAW files with an added f projector. That projector was set by agreement with VASP, so a repeat in VASP isn't wholly independent. "}, "run_times": ["melt and quench of 2 cells with the learned potential PET-MAD, 64 runs (167 atoms): 2,134 to 5,450 s each on 4 vCPUs (AMD EPYC, Intel Xeon).", "r²SCAN relaxation in our DFT code, 127 runs (167 atoms): 148 to 1,973 s each on 16 vCPUs (AMD EPYC, Intel Xeon).", "HSE06 single point in our DFT code, 4 runs (167 atoms): 492 to 807 s each on 16 vCPUs (AMD EPYC)."]}